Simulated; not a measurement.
{"formula": "RbNa2Fe3(P2O7)2Cl", "space_group": "C2/c", "property": "band gap and magnetic moments under pressure", "method": {"name": "r²SCAN+U (U = 2.5 eV on Fe), from cells of slightly less and more volume with the shape and atoms relaxed, at 0 K", "program": "dft", "known_error": "In our tests of r²SCAN on nine mostly stiff crystals without moments, the gap's dE/d ln V was on average 1.0 eV from the measured one and its dE/dP 7 meV per GPa, though a soft crystal's error per GPa can be many times that, and those tests say nothing of a magnet's slopes."}, "notes": ["The remaining notes are on the crystal's structure and ground state.", "In our tests on oxides, the gap in r²SCAN with a U missed measured ones by 0.5 eV on average, and was about as often too wide as too narrow.", "r²SCAN+U can choose the wrong magnetic order, or give one to a crystal that really has none."], "caution": "Some of these results are doubtful; see the notes after them.", "structure": {"cell": {"a": 20.886, "b": 5.194, "c": 13.706, "beta": 119.04}, "sites": [["Rb", "4a", 0, 0, 0], ["Na", "8f", 0.2205, 0.0362, 0.1521], ["Fe", "4e", 0, 0.5579, 0.25], ["Fe", "8f", 0.1533, 0.0087, 0.8417], ["P", "8f", 0.118, 0.4859, 0.6721], ["P", "8f", 0.1585, 0.4766, 0.4925], ["O", "8f", 0.0392, 0.5008, 0.6477], ["O", "8f", 0.1072, 0.4666, 0.0487], ["O", "8f", 0.1194, 0.3728, 0.8837], ["O", "8f", 0.1511, 0.2179, 0.7081], ["O", "8f", 0.1571, 0.1861, 0.4746], ["O", "8f", 0.1684, 0.3034, 0.247], ["O", "8f", 0.2329, 0.4194, 0.0747], ["Cl", "4e", 0, 0.0363, 0.25]], "relaxed_in": "r²SCAN+U (U = 2.5 eV on Fe)", "starting_structure": "a measured one from the Crystallography Open Database"}, "values": {"gap_slope_with_pressure_meV_per_GPa": null, "gap_slope_with_log_volume_eV": null, "least_direct_gap_slope_with_log_volume_eV": null, "log_moment_slope_with_log_volume": 0.03, "hydrostatic_bulk_modulus_GPa": 61.1}, "ground_state": {"method": "r²SCAN+U", "program": "dft", "energy_above_hull_meV_per_atom": 0, "band_gap_eV": 3.54, "magnetic_order": "antiferromagnetic"}, "notes_on_the_results": {"notes": ["With 2% less and more volume (steps of 0.02 in ln V), and the shape and atoms relaxed, in the same magnetic order, the pressure changes by +1.29 and −1.15 GPa, which is a bulk modulus of 61.1 GPa. Each 1% of volume changes a by 0.38%, b by 0.34% and c by 0.17%, and the angles too.", "The r²SCAN+U gap changes by −10 meV when squeezed and by −7 meV when stretched. Those make no single slope. The squeezed side alone gives a dE/d ln V of 0.51 eV and the stretched side −0.35, and neither counts as a result.", "The least direct gap changes by −10 meV when squeezed and by −7 meV when stretched. Those make no single slope. The squeezed side alone gives a dE/d ln V of 0.51 eV and the stretched side −0.35, and neither counts as a result.", "The integral of the spin density's size, which is 0.48 μB per atom, changes by −0.06% when squeezed and by +0.05% when stretched, so d ln m/d ln V is 0.03."]}, "run_times": {"this_property": ["r²SCAN+U relaxation in a fixed cell, 9 runs (100 atoms, 36 k-points, spin-polarised): from 7.6 min (4 steps) to 30 min (8 steps) on 32 vCPUs, summing to 2.5 h.", "r²SCAN+U single point with band energies, 3 runs (100 atoms, 36 k-points, bands at 34 k-points, spin-polarised): 6.8 to 17 min each on 16 vCPUs (Intel Xeon), summing to 32 min.", "Together these used 90 vCPU-hours."]}}